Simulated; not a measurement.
{"material": "rutile TiO₂ with 2 Y for Ti and 2 Cl for O in 8 formula units, in the lowest arrangement found, stress-free", "wanted": "its permittivity, soft modes and gap, as a capacitor's dielectric", "series": ["rutile TiO₂ with 2 Y for Ti in 8 formula units, made neutral, in the lowest arrangement found, stress-free: what makes it neutral changes", "rutile TiO₂ with 2 M for Ti and 2 Cl for O in 8 formula units, in the lowest arrangement found, stress-free: M changes", "rutile TiO₂ with n times 1 Y for Ti and 1 Cl for O, in the lowest arrangement found, stress-free: the share changes"], "method": "Plane-wave PAW DFT in VASP 6.6.1 (a patched build, r10), at 0 K and without spin, in a neutral periodic cell, Ti₆Y₂O₁₄Cl₂. It has a cutoff of 600 eV, mostly the GW potentials, a correction for Pulay stress, and 16 k-points, moved a quarter of a step off Γ. The learned potential PET-MAD relaxed all 96 distinct arrangements of the added and missing atoms. It then searched for distortions from 222 shaken starts, and PBEsol relaxed its lowest 4 minima and went on from the lowest. The arrangements had two searches, of which the second and longer favoured symmetric ones, and replaced the first only if PBEsol put it 3 meV per formula unit lower. As the cell repeats, its added Y atoms form endless sheets of sites under 4.7 Å apart. Each functional relaxed the atoms and the lattice itself, and went on downhill wherever a vibration at Γ was unstable, alone or with a strain, whose stiffness was taken from the learned potential. So only distortions with this cell's period were tried. Force constants are by central differences: along all 69 directions in PBEsol, and along the soft and polar ones (12 in r²SCAN+rVV10 and 12 in the LDA) in the others, with PBEsol's between the rest. Optical permittivities and Born charges are by perturbation theory, which VASP doesn't have for meta-GGAs. So each permittivity that is labelled r²SCAN+rVV10 has that functional's structure and forces, but PBEsol's optical part and Born charges on that structure. For fields of 1 MV/cm, the atoms are relaxed at fixed strain under the field's forces on their zero-field Born charges, with the symmetry that the field leaves. Gaps are on a finer mesh through Γ. A hybrid's is for the r²SCAN+rVV10 structure, as PBEsol's gap there plus the hybrid's change from it on a coarse mesh. The dielectric-dependent hybrid is PBE0 with its share of exact exchange set to 1 over PBEsol's mean optical permittivity there.", "definitions": "Permittivities are relative and at fixed strain, for one domain with classical ions at 0 K, and have no part from moving walls, hopping defects or carriers. a, b and c are the conventional axes of the ideal rutile structure, as this cell deforms them. Where it shears them, values along a, b and c are along the three perpendicular directions that lie nearest to them. A mean is a third of the trace. A numerical range is for every force constant being 0.1 eV/Å² stiffer or softer, and a permittivity is given as over a value where a direction that carries a dipole is too flat to resolve. The permittivity between two fields is the change in electric displacement over the change in field, each applied to the relaxed cell. An axis's soft mode is the lowest transverse vibration that gives at least a tenth of the ions' permittivity along it, or else the one that gives most. Where several give about a tenth, a slight change in the forces can change which that is. A negative frequency is an imaginary one. A polar distortion is one that allows a polarisation which the ions on their ideal sites wouldn't, and may be only a dopant's off-centring. Shifts are from the nearest ideal sites, less the anions' mean shift. Their polarisation has no part from the electrons, and includes that of the atoms that move around a dopant or vacancy, which isn't ferroelectricity. Space groups hold within 0.012 Å, and coordinations are Hoppe's effective ones. A cell's framework is the bonds of the cations on Ti's sites, up to 1.3 times each one's mean length. The cell counts as its phase while it keeps most of the ideal framework's bonds, gains few others, and keeps roughly its shape, so it may be tilted, distorted, or rebuilt around a dopant.", "known_errors": ["Against measurements, where the first method is judged by marks that were set beforehand. In these checks alone, a cell with any polar distortion counts as having a 1/ε of 0, since none of the measured crystals is ferroelectric.", "1/ε of rutile, anatase, SnO₂ and GeO₂ at room temperature, in r²SCAN+rVV10, PBEsol and the LDA: 7 values are off by a mean 27%, 31% and 21%, or with signs −23%, −31% and −19% (mark 20%). That misses.", "1/ε of rutile, titanates and BaZrO₃ under 50 K, in r²SCAN+rVV10, PBEsol and the LDA: 6 values are off by a mean 32%, 49% and 31%, or with signs −27%, −49% and −2.7% (mark 20%). That misses.", "1/ε between undoped oxides or their axes, in r²SCAN+rVV10, PBEsol and the LDA: 20 changes are off by 23%, 24% and 26% of their mean size (mark 50%); the sign is right in 20, 20 and 20 of 20 (mark 80%). That passes. Scored again afterwards, with each polar cell's own permittivity: 20 changes are off by 24%, 26% and 26% of their mean size; the sign is right in 20, 19 and 20 of 20.", "1/ε with doping or alloying, in rutile, perovskites and MgO, where Al in rutile has only a sign, in r²SCAN+rVV10, PBEsol and the LDA: 7 changes are off by 132%, 122% and 136% of their mean size (mark 50%); the sign is right in 8, 5 and 7 of 10 (mark 80%). That misses. Scored again afterwards, with each polar cell's own permittivity: 7 changes are off by 62%, 72% and 63% of their mean size; the sign is right in 8, 6 and 7 of 10.", "SrTiO₃'s permittivity between ±1 MV/cm at room temperature, from a fit that is probably extrapolated, and which of two directions in rutile a field lowers more, in r²SCAN+rVV10, PBEsol and the LDA: 1 value is off by 39%, 54% and 17%, or with signs 39%, 54% and 17% (mark 30%); the sign is right in 1, 1 and 1 of 1 (mark 100%). That misses.", "Undoped oxides' soft modes at room temperature, in r²SCAN+rVV10, PBEsol and the LDA: 11 values are off by a mean 17%, 27% and 15%, or with signs −14%, −27% and −9% (mark 15%). That misses.", "Undoped oxides' lattice constants at room temperature, in r²SCAN+rVV10, PBEsol and the LDA: 12 values are off by a mean 0.2%, 0.3% and 1.2%, or with signs −0.2%, −0.3% and −1.2% (mark 0.5%). That passes.", "Undoped oxides' optical permittivity, which for the first method is PBEsol's on its structure, in r²SCAN+rVV10, PBEsol and the LDA: 7 values are off by a mean 15%, 16% and 15%, or with signs 15%, 16% and 15% (mark 10%). That misses.", "Undoped oxides' gaps, mostly optical ones, in HSE06, the dielectric-dependent hybrid, r²SCAN+rVV10, PBEsol and the LDA: 18 values are off by a mean 8%, 6%, 29%, 42% and 40%, or with signs −2.6%, 3.0%, −29%, −42% and −40% (mark 10%); 11 changes are off by 38%, 20%, 38%, 48% and 43% of their mean size (mark 50%); the sign is right in 10, 11, 10, 9 and 10 of 11 (mark 80%). That passes.", "Undoped rutile TiO₂ is much too soft here. Its permittivity in r²SCAN+rVV10 is about 270 along a and 440 along c, against a measured 90 and 167 at room temperature, and 115 and 251 at 4 K (Samara and Peercy). So it probably turns polar too readily with strain or dopants. In PBEsol even the stress-free crystal distorts, by its vibration at (½, ½, ¼), which the real one doesn't.", "A ferroelectric cell's permittivity is that of one frozen domain. So a dopant or strain that makes it more polar can lower it here, and yet raise it at room temperature, by bringing the Curie point nearer. No such permittivity has a check against measurements.", "A finer k-mesh moved a soft mode's force constant by up to 0.1 eV/Å² in rutile, anatase and SrTiO₃, which is about 3% of a permittivity of 100, and 30% of one of 1,000. Equivalent axes can differ by as much. Four cases were repeated whole on finer meshes, which moved their gaps by under 1%.", "In the first 63 repeats in Quantum ESPRESSO, with other potentials, PBEsol's 1/ε differed by a median 3%. Soft crystals differed more: KTaO₃'s permittivity was about 330 here and 2,500 there, and BaO's 109 and 75.", "A doped cell is one arrangement, and not an average over them. So the arrangement, and the cell's shape, can decide the sign of a change, and of a trend with the share.", "The learned potential slightly favours polar forms. Of the first 135 cells that were searched again from another seed, two ended lower, by 1 and 4 meV per formula unit. "], "static_permittivity_along_a_b_c": {"r²SCAN+rVV10": [70.5, 70.5, 39.0], "PBEsol": [76.0, 76.0, 41.9], "LDA": [54.9, 54.9, 36.6]}, "mean_static_permittivity": {"r²SCAN+rVV10": 60.0, "PBEsol": 64.6, "LDA": 48.8}, "principal_static_permittivities": {"r²SCAN+rVV10": [28.3, 39.0, 113], "PBEsol": [33.4, 41.9, 119], "LDA": [26.2, 36.6, 83.5]}, "optical_permittivity_along_a_b_c": {"PBEsol on the r²SCAN+rVV10 structure": [5.98, 5.98, 6.42], "PBEsol": [6.0, 6.0, 6.44], "LDA": [6.11, 6.11, 6.54]}, "along b (the most polarisable axis in PBEsol)": {"static_permittivity's_numerical_range": {"r²SCAN+rVV10": [67.9, 73.4], "PBEsol": [72.9, 79.5], "LDA": [53.4, 56.5]}, "permittivity_between_fields_of_±1_MV_per_cm": {"r²SCAN+rVV10": 68.2, "PBEsol": 73.1, "LDA": 54.3}, "polarisation_gained_in_each_field_uC_per_cm2": {"r²SCAN+rVV10": [5.95, 5.95], "PBEsol": [6.39, 6.39], "LDA": [4.72, 4.72]}, "energy_stored_in_each_field_J_per_cm3": {"r²SCAN+rVV10": [2.9, 2.9], "PBEsol": [3.11, 3.11], "LDA": [2.34, 2.34]}}, "soft_mode_along_a_b_c_per_cm": {"r²SCAN+rVV10": [85, 85, 210], "PBEsol": [76, 76, 197], "LDA": [94, 94, 216]}, "its_share_of_the_ions'_permittivity": {"r²SCAN+rVV10": [0.11, 0.11, 0.13], "PBEsol": [0.14, 0.14, 0.15], "LDA": [0.13, 0.13, 0.13]}, "the_cell's_lowest_and_highest_optical_vibration_per_cm": {"PBEsol": [44, 773]}, "gap_eV": {"r²SCAN+rVV10": 2.48, "PBEsol": 2.08, "LDA": 2.0, "HSE06": 3.59, "dielectric-dependent hybrid": 3.55}, "dielectric-dependent_hybrid's_share_of_exact_exchange": 0.163, "space_group": {"r²SCAN+rVV10": "Imma", "PBEsol": "Imma", "LDA": "Imma"}, "a_b_c_A": {"r²SCAN+rVV10": [4.858, 4.858, 3.177], "PBEsol": [4.852, 4.852, 3.165], "LDA": [4.8, 4.8, 3.145]}, "angles_deg": {"r²SCAN+rVV10": [90.0, 90.0, 82.5], "PBEsol": [90.0, 90.0, 82.6], "LDA": [90.0, 90.0, 82.9]}, "volume_per_formula_unit_A3": {"r²SCAN+rVV10": 37.17, "PBEsol": 36.95, "LDA": 35.95}, "mean_polar_shift_of_Ti_along_a_b_c_A": {"r²SCAN+rVV10": [0.0, 0.0, 0.0], "PBEsol": [0.0, 0.0, 0.0], "LDA": [0.0, 0.0, 0.0]}, "what_explains_them_in_r²SCAN+rVV10": {"by_element": {"Ti": {"mean_bond_A": 1.927, "shortest_bond_A": 1.802, "coordination": 4.9, "largest_shift_A": 0.52, "mean_PBEsol_born_charge_along_a_b_c_e": [5.63, 5.63, 6.32]}, "Y": {"mean_bond_A": 2.254, "shortest_bond_A": 2.212, "coordination": 5.7, "largest_shift_A": 0.0, "mean_PBEsol_born_charge_along_a_b_c_e": [4.14, 4.14, 4.94]}, "O": {"largest_shift_A": 0.31, "mean_PBEsol_born_charge_along_a_b_c_e": [-2.82, -2.82, -3.18]}, "Cl": {"largest_shift_A": 0.17, "mean_PBEsol_born_charge_along_a_b_c_e": [-1.27, -1.27, -1.63]}}, "framework's_bonds": {"ideal": 48, "lost": 2, "new": 0}, "valence_edge": {"over_the_mean_potential_at_the_oxygen_cores_eV": 122.7, "elements'_shares": {"Cl": 0.53, "O": 0.42}}, "conduction_edge": {"over_the_mean_potential_at_the_oxygen_cores_eV": 125.18, "elements'_shares": {"Ti": 0.89, "O": 0.09}}}, "changes": {"from": "rutile TiO₂, stress-free", "1000 over the mean static permittivity": {"r²SCAN+rVV10": 13.6, "PBEsol": 13.4, "LDA": 16.4, "methods_agree_on_the_sign": "yes"}, "the permittivity between fields of ±1 MV/cm along the most polarisable axis": {"r²SCAN+rVV10": -235.8, "PBEsol": -341.9, "LDA": -217.7, "methods_agree_on_the_sign": "yes"}, "the gap, in eV": {"r²SCAN+rVV10": 0.27, "PBEsol": 0.21, "LDA": 0.16, "HSE06": 0.19, "dielectric-dependent hybrid": 0.55, "methods_agree_on_the_sign": "yes"}}, "r²SCAN+rVV10_structure": {"cell_A": [[5.166, 5.166, 0.0], [4.529, -4.529, 0.0], [-4.848, -0.319, -6.354]], "fractional_positions": {"Ti": "0.3558 0.8858 0.7716; 0.0843 0.6142 0.2284; 0.9157 0.3858 0.7716; 0.1795 0.2500 0.5000; 0.6442 0.1142 0.2284; 0.8205 0.7500 0.5000", "Y": "0.0000 0.0000 0.0000; 0.5000 0.5000 0.0000", "O": "0.3268 0.1557 0.7236; 0.3268 0.5679 0.7236; 0.0671 0.7500 0.5000; 0.1033 0.3443 0.2764; 0.1033 0.9321 0.2764; 0.1787 0.5081 0.0161; 0.8967 0.0679 0.7236; 0.8967 0.6557 0.7236; 0.9329 0.2500 0.5000; 0.6732 0.4321 0.2764; 0.3374 0.0081 0.0161; 0.6626 0.9919 0.9839; 0.6732 0.8443 0.2764; 0.8213 0.4919 0.9839", "Cl": "0.4682 0.7500 0.5000; 0.5318 0.2500 0.5000"}}, "run_times": ["a search with the learned potential PET-MAD, 3 runs (24 atoms): 239 to 260 s each on 16 vCPUs (AMD EPYC, Intel Xeon).", "a search with the learned potential PET-MAD, 3 runs (24 atoms): 171 to 282 s each on 32 vCPUs (AMD EPYC, Intel Xeon).", "PBEsol relaxation in VASP, 11 runs (24 atoms): 73 to 352 s each on 16 vCPUs (AMD EPYC, Intel Xeon).", "PBEsol forces on displaced atoms in VASP, 6 runs (24 atoms): 556 to 1,683 s each on 16 vCPUs (AMD EPYC, Intel Xeon).", "r²SCAN+rVV10 relaxation in VASP, 3 runs (24 atoms): 593 to 1,188 s each on 16 vCPUs (AMD EPYC, Intel Xeon).", "PBEsol permittivity and Born charges by perturbation theory in VASP, 3 runs (24 atoms): 619 to 1,776 s each on 16 vCPUs (AMD EPYC).", "r²SCAN+rVV10 forces on displaced atoms in VASP, 8 runs (24 atoms): 624 to 2,192 s each on 16 vCPUs (AMD EPYC, Intel Xeon).", "r²SCAN+rVV10 relaxation under constant forces in VASP (24 atoms): 1,169 s on 16 vCPUs (Intel Xeon).", "r²SCAN+rVV10 levels on a fine mesh in VASP (24 atoms): 495 s on 16 vCPUs (AMD EPYC).", "PBEsol relaxation under constant forces in VASP (24 atoms): 505 s on 16 vCPUs (AMD EPYC).", "PBEsol levels on a fine mesh in VASP, 4 runs (24 atoms): 275 to 396 s each on 16 vCPUs (AMD EPYC, Intel Xeon).", "LDA relaxation in VASP, 3 runs (24 atoms): 136 to 411 s each on 16 vCPUs (AMD EPYC).", "LDA forces on displaced atoms in VASP, 3 runs (24 atoms): 137 to 1,292 s each on 16 vCPUs (AMD EPYC).", "LDA permittivity and Born charges by perturbation theory in VASP (24 atoms): 1,310 s on 16 vCPUs (AMD EPYC).", "LDA relaxation under constant forces in VASP (24 atoms): 319 s on 16 vCPUs (AMD EPYC).", "LDA levels on a fine mesh in VASP (24 atoms): 352 s on 16 vCPUs (AMD EPYC).", "HSE06 single point in VASP, 3 runs (24 atoms): 483 to 711 s each on 32 vCPUs (AMD EPYC).", "dielectric-dependent hybrid single point in VASP (24 atoms): 670 s on 32 vCPUs (AMD EPYC).", "a relaxation with the learned potential PET-MAD (24 atoms): 31 s on 8 vCPUs (AMD EPYC)."]}